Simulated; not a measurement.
{"defect": "a dangling bond on Ge, backed by three O", "passivant": "Al in place of the Ge", "place": "3.6 Å into the amorphous GeO₂ from interface 2, Ge(001) under GeO₂", "stack": "GeO₂ on Ge(001)", "series": ["one dangling bond's passivants (at H104, a dangling bond on Ge, backed by three O) in a stack of GeO₂ on Ge(001), by the passivant", "Al in place of the Ge on the dangling bonds in a stack of GeO₂ on Ge(001)"], "model": "The clean cell has 193 atoms and is 11.4 × 11.4 Å in the plane. It repeats 18 Å of Ge and 11 Å of amorphous GeO₂, with no vacuum. In the plane the Ge has r²SCAN's lattice constant (a = 5.677 Å). The film is one small, fully bonded network of about 3.6 g/cm³, which stands in for the glass. The channel's atoms with one, two and three bonds to O number 4, 4 and 0 at interface 1, and 1, 4 and 3 at interface 2. The cell is one of 48 networks that were annealed by switching bonds under a model of springs, with six H atoms on chosen sorts of site. The learned potential PET-MAD relaxed the lowest, and r²SCAN chose among eight for a low energy, a clean gap, a small field in the channel and a usual density. The cell was aged until 47 anneals and pushes with PET-MAD proposed nothing that r²SCAN put 0.01 eV lower. r²SCAN then relaxed its atoms and its period. A real interface has many local structures, and this is only one.", "method": "Plane-wave PAW DFT in our DFT code, with waves that fade out about a cutoff of 510 eV and end at 561, the one k-point (¼, ¼, ¼) and 0.01 eV of Gaussian smearing. The meta-GGA r²SCAN and the screened hybrid HSE06 each relaxed all the atoms, at a fixed lattice. The learned potential PET-MAD, which knows no charge, relaxed 11 starts of the bare defect and 14 with the passivant, and proposed their forms. Rough neutral single points, and then the relaxed states' orbitals, suggested which charges could be stable with the Fermi level between about -1.6 and 1.9 eV on HSE06's scale below. No charge past ±4 was tried, nor past ±2 in a cell that differs from the clean one only by an O atom or an added H. r²SCAN relaxed the likeliest forms, and any that were built by rule, with the charge +1, 0 or −1 when bare and 0 or −1 with the passivant. HSE06 relaxed the lowest of them, and further starts. Each charge's lowest state was then solved again with a free spin and a search for lower electronic states. A charge counts only if it stays at the defect, and its periodic images are removed by this study's own solution of Komsa and Pasquarello's model for layered dielectrics. The single points are only of the charges that HSE06 holds. So small a cell can't show a shallow level. A layer's band edges are calculated apart, in the same functional on a k-mesh, and lined up by the potential at its inner atoms. They are the bulk material's, and lack a thin layer's confinement, though a monolayer's are those of the lone sheet. A crystal's have r²SCAN's shift from spin–orbit coupling, which nothing else has, and a glass's lie in the tails of its bands. No energy has vibrations or temperature.", "known_errors": "Against 10 measured activation energies of H₂'s reaction with dangling bonds and of the H's loss, with zero-point terms, HSE06 was 0.35 eV off on average (16% of their size). That missed our marks, but beat predicting no change between like cases. The others' mean misses were: HISS 0.36 eV (17%), r²SCAN 0.39 eV (18%). At the Si and Ge of a channel, its barriers counted from H₂ in the gas were on average 0.33 eV too low (21%), and its energies to free an H atom 0.48 eV too high (18%). Some of the measured barriers count from H₂ dissolved in the oxide, which could move that first error by 0.1 eV (6%) either way. Those are all in Si, SiGe, SiC or SiO₂, and no other material's, passivant's or step's energy was checked. r²SCAN's anharmonic X–H stretches were on average 2.6% from 12 measured ones, some of them on free surfaces. That failed our check, as it did no better between like cases than predicting no change. Against 10 measured levels of dangling bonds at Si and SiC under SiO₂, HSE06 was 0.58 eV off on average (28% of the gap). That failed our check, as it did no better between like cases than predicting no change. On Si its +1/0 levels were on average 0.31 eV too low (28%), and its 0/−1 levels 0.13 eV too high (12%). On SiC those of a C adatom over a second-layer C, which may not be the measured centre, were 2.01 eV too high (62%). Against 46 measured levels of main-group defects in bulk crystals, placed in the middle of such stacks' channels, HSE06 gave a value for 43, and was 0.13 eV off on average (7% of the gap). That missed our marks, but beat predicting no change between like cases. Against 24 measured levels of transition metals placed likewise, HSE06 was 0.18 eV off on average (13% of the gap). That passed our check. Against 9 measured levels in insulators, which are less surely assigned, HSE06 gave a value for 7, and was 0.54 eV off on average (8% of the insulator's calculated gap), mostly too low. That missed our marks, but beat predicting no change between like cases. Against 36 measured valence offsets at insulators, HSE06 was 0.73 eV off on average (36% of their size), mostly too low. That missed our marks, but beat predicting no change between like cases. HSE06's isotropic hyperfine couplings were a median of 22% from 9 measured ones. That missed our marks, but beat predicting no change between like cases. This stack's HSE06 barrier for holes from Ge into amorphous GeO₂, as a mean over its interfaces, is 0.64 eV (16%) under the median of 3 laboratories' measurements, which span 0.9 eV. A 4×4 k-mesh moved r²SCAN's formation energies of seven defects by up to 0.03 eV (about 1%) in a stack on Si that is 12 Å wide, and a Si vacancy's by 0.18 eV (about 5%) in one of 11 Å. The search for forms had one round unless the method says two, and it can miss a lower one, above all in a glass. After one round, a harder search put some charge over 0.1 eV lower in r²SCAN in 18 of 70 random defects, by 0.55 eV on average (19% of those formation energies) and up to 1.3. After two, a third round did so in 8 of 50 others, by 0.47 eV on average (23% of those formation energies) and up to 1.0. A state with fewer than two unpaired electrons had our DFT code's light search for lower electronic states, and its standard one lowered none of 180 such states. In 139 defects, VASP's r²SCAN levels on the same structures differed by 0.02 eV on average (0.8% of the first layer's HSE06 gap). In 73 cases drawn at random, a wider search from another seed found a passivated form over 0.1 eV lower in r²SCAN for 21, by up to 3.44 eV (74% of its binding energy). In 69 cases, VASP's r²SCAN binding energy on the same structures differed by 0.03 eV on average (0.5%).", "notes": ["Bare: In r²SCAN charge 0 lies 0.48 eV lower, by its relaxation alone, once the defect has moved to a site nearby, which isn't counted here.", "Bare: The defect may have further levels in its own layer's wider gap, since a charge whose orbital lies in the bands of Ge can't be kept on it here.", "With the passivant: In HSE06 these atoms have left their sites in the clean stack, by up to 1.5 Å: in charge 0, Al194. The energies and levels of such a charge include that rearrangement.", "With the passivant: None of the other charges that were tried gave HSE06 a deep level in that range. This cell can't show a shallow level.", "With the passivant: The defect may have further levels in its own layer's wider gap, since a charge whose orbital lies in the bands of Ge can't be kept on it here.", "Bare: In a separate study of the same states, a cell of twice the area moved HSE06's level +1/0 by +0.18 eV (27% of the gap). So the levels aren't converged to better than that."], "conventions": "Edges, levels and orbitals count from each functional's own valence edge of Ge, where that layer comes nearest to the bare defect. A built-in field makes that edge vary with depth, which moves any energy that changes the charge. A binding energy is what it takes to remove the passivant, and a reaction energy is negative where passivation gives energy off. A solid element has its r²SCAN structure, a dense k-mesh, and no spin unless it's Cr, Mn, Fe, Co or Ni. A hybrid's energy for a metal is a doubtful zero, as the program often warned there of an unstable state, and its search lowered Co and Ni by 0.1 to 0.3 eV an atom. An energy at an edge or at mid-gap has the Fermi level there in Ge, and each defect in its lowest held charge. Atoms keep their numbers in the clean stack, added ones follow those, and z runs across the layers. Each near atom is at its periodic image nearest the defect, so a bond may cross the cell's edge. An IAO charge is an atom's charge in our DFT code's intrinsic atomic orbitals.", "band_edges_eV": {"HSE06": {"Ge": {"valence": 0.0, "conduction": 0.67}, "amorphous GeO₂": {"valence": -3.28, "conduction": 1.91}}, "HISS": {"Ge": {"valence": 0.0, "conduction": 0.93}, "amorphous GeO₂": {"valence": -3.77, "conduction": 2.52}}, "TASK": {"Ge": {"valence": 0.0, "conduction": 0.73}, "amorphous GeO₂": {"valence": -2.87, "conduction": 2.36}}, "r²SCAN": {"Ge": {"valence": 0.0, "conduction": 0.26}, "amorphous GeO₂": {"valence": -2.59, "conduction": 1.35}}, "G₀W₀ from HSE06, in the bulk crystal, on HSE06's scale, with no like correction to the defect's levels": {"known_error": "G₀W₀'s edges aren't shown to be better than the hybrids'.", "Ge": {"valence": -0.51, "conduction": 0.27}}}, "reaction_energy_at_mid-gap_eV": {"exchanging atoms with fcc Al and Ge": {"HSE06": -4.27, "HISS": -4.58, "r²SCAN": -4.4}}, "effect on the gap of Ge": {"bare, it has a deep level in the gap; with the passivant, it is neutral across the gap": ["HSE06", "HISS"], "bare, it is neutral across the gap; with the passivant, it is neutral across the gap": ["r²SCAN"]}, "lowest_held_charges_as_the_Fermi_level_rises_through_that_gap": {"bare": {"HSE06": ["+1", "0", "−1"], "HISS": ["+1", "0", "−1"], "TASK": ["0", "−1"], "r²SCAN": ["0"]}, "passivated": {"HSE06": ["0"], "HISS": ["0"], "r²SCAN": ["0"]}}, "charge_transition_levels_eV": {"bare": {"0/−1": {"HSE06": 0.61, "HISS": 0.89, "TASK": 0.47, "r²SCAN": 0.34}}, "passivated": "No deep level was found."}, "agreement_of_the_functionals": {"all_give_the_reaction_with_the_elements_one_sign": true, "all_give_one_effect_on_the_gap": false}, "bare_at_mid-gap_in_HSE06": [{"charge": "0", "net_spin_moment_mu_B": 1, "atoms": [{"atom": "Ge103", "bonds_angstrom": {"O177": 1.748, "O152": 1.766, "O142": 1.787}, "bond_angles_degrees": [100.3, 104.2, 108.4], "iao_charge": 1.24, "iao_charge_in_the_clean_stack": 1.39}], "largest_move_of_a_host_atom_angstrom": {"within 5 Å": 0.06, "beyond": 0.04}, "hirshfeld_spins": {"Ge103": 0.56, "O177": 0.12, "O152": 0.12, "O142": 0.12}, "hyperfine_couplings_MHz": [{"atom": "Ge103", "isotope": "Ge-73", "isotropic": -560.3, "principal_values": [-604.4, -538.3, -538.2]}, {"atom": "O177", "isotope": "O-17", "isotropic": -42.4, "principal_values": [-87.7, -20.4, -18.9]}, {"atom": "O152", "isotope": "O-17", "isotropic": -35.2, "principal_values": [-79.9, -13.6, -12.3]}, {"atom": "O142", "isotope": "O-17", "isotropic": -27.5, "principal_values": [-71.5, -6.0, -4.9]}], "localised_orbitals": [{"eV": -1.38, "spin": "up", "filling": 1.0, "share_on_the_near_atoms": 0.79, "largest_shares": {"Ge103": 0.41, "O177": 0.11, "O152": 0.11, "O142": 0.1}}, {"eV": 1.16, "spin": "down", "filling": 0.0, "share_on_the_near_atoms": 0.74, "largest_shares": {"Ge103": 0.4, "O177": 0.09, "O152": 0.09, "O142": 0.09}}], "included_correction_for_periodic_images_eV": 0.0}], "passivated_in_HSE06": [{"charge": "0", "net_spin_moment_mu_B": 0, "atoms": [{"atom": "Al194", "bonds_angstrom": {"O177": 1.694, "O152": 1.708, "O142": 1.736, "O166": 2.11}, "bond_angles_degrees": [101.4, 104.5, 108.8, 113.5, 113.5, 114.8], "iao_charge": 1.38}], "new_bonds_angstrom": {"O142–Al194": 1.74, "O152–Al194": 1.71, "O166–Al194": 2.11, "O177–Al194": 1.69}, "largest_move_of_a_host_atom_angstrom": {"within 5 Å": 0.72, "beyond": 0.39}, "included_correction_for_periodic_images_eV": 0.0, "near_atoms_angstrom": {"Al194": [0.0, 0.0, 0.0], "O177": [0.67, 0.11, 1.55], "O152": [0.62, 1.16, -1.09], "O142": [-1.73, 0.09, -0.01], "O166": [0.43, -2.01, -0.5], "O191": [-1.17, -2.2, 1.9], "Ge108": [-2.88, 1.34, 0.31], "Ge110": [-0.71, -3.11, 0.49], "Ge130": [1.74, -0.32, 2.79], "Ge114": [1.47, 2.56, -1.52], "O146": [-0.14, 0.14, -3.72], "Ge129": [1.84, -2.95, -1.33], "O157": [-2.53, 2.84, -0.51], "O189": [2.91, 2.59, -0.53], "O159": [-2.89, 1.85, 1.98], "O178": [1.97, -2.05, 2.84], "O169": [3.32, 0.32, 2.39]}}], "higher_forms_with_the_passivant": {"charge 0": {"r²SCAN": [{"eV_higher": 0.17, "net_spin_moment_mu_B": 0, "new_bonds_angstrom": {"O142–Al194": 1.72, "O152–Al194": 1.73, "O177–Al194": 1.71, "O191–Al194": 2.04}}]}}, "charges_tried_and_not_held_with_the_passivant": {"HSE06": {"−1": "an electron lay in the stack's own empty states, wholly or in part"}, "r²SCAN": {"−1": "an electron lay in the stack's own empty states, wholly or in part"}}, "run_times": ["r²SCAN relaxation in our DFT code, 9 runs (192 to 193 atoms): 119 to 843 s each on 16 vCPUs (AMD EPYC, Intel Xeon).", "search of the defect's forms with the learned potential PET-MAD, 2 runs (192 atoms): 153 to 373 s each on 16 vCPUs (AMD EPYC, Intel Xeon).", "r²SCAN single point with a search for lower states in our DFT code, 4 runs (192 to 193 atoms): 159 to 1,080 s each on 16 vCPUs (AMD EPYC, Intel Xeon).", "r²SCAN rough single points on the proposed forms in our DFT code, 3 runs (192 atoms): 146 to 203 s each on 16 vCPUs (AMD EPYC 9755, Intel Xeon).", "HSE06 relaxation in our DFT code (193 atoms): 317 s on 32 vCPUs (AMD EPYC).", "HSE06 single point with a search for lower states in our DFT code, 4 runs (192 to 193 atoms): 40 to 102 s each on one H200.", "HSE06 relaxation in our DFT code, 3 runs (192 atoms): 18 to 28 s each on one H200.", "HISS single point with a search for lower states in our DFT code, 4 runs (192 to 193 atoms): 60 to 116 s each on one H200.", "TASK single point with a search for lower states in our DFT code, 4 runs (192 to 193 atoms): 150 to 849 s each on 16 vCPUs (AMD EPYC).", "r²SCAN relaxation in our DFT code, 7 runs (192 to 193 atoms): 13 to 22 s each on one H100.", "r²SCAN single point with a search for lower states in our DFT code (192 atoms): 14 s on one H100.", "HSE06 relaxation in our DFT code, 2 runs (192 atoms): 19 to 46 s each on one H100.", "HSE06 single point with a search for lower states in our DFT code (192 atoms): 45 s on one H100.", "HISS single point with a search for lower states in our DFT code (192 atoms): 62 s on one H100."]}